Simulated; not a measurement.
{"formula": "RuIr2Zn", "space_group": "P4/mmm", "property": "relaxed structure and formation energy", "method": {"name": "r²SCAN", "program": "dft", "known_error": "On alloys and other crystals with few anions or none in our tests, it missed measured formation enthalpies by 0.05 eV per atom and volumes by 1.5% on average. Its competing phases and elements may have used any of our builds. Put on one zero, their energies agreed within 0.13 meV per atom in nine of ten, but about one magnetic run in fifty ended in another state."}, "notes": ["A learned potential took the relaxation's first steps, and DFT finished it. No distortion of lower symmetry was looked for, except any that an order of spins or orbitals brings, so the crystal may be unstable against one.", "The values with spin–orbit coupling rest on a further run, with no atom moved. All the others leave it out.", "The hull is built from a list of measured and predicted phases of these elements, in the same method. Most of those were relaxed by a learned potential and then loosely by DFT, which in a few left the potential's cell as it was.", "In our tests the cohesive energies of 22 transition metals missed by 0.4 eV per atom on average, and a compound carries its elements' errors in proportion.", "The states at the Fermi level are averaged over about 0.1 eV.", "The formation energy is relative to hcp Ru, fcc Ir and hcp Zn.", "Our list of phases has no other structure of this formula, so none was compared."], "values": {"formation_energy_eV_per_atom": -0.119, "energy_above_hull_meV_per_atom": 27, "cohesive_energy_eV_per_atom": 5.62, "band_gap_eV": 0.0, "states_at_fermi_level_per_eV_per_atom": 0.63, "unenhanced_sommerfeld_coefficient_mJ_per_K2_per_mol_of_atoms": 1.47, "density_g_per_cm3": 16.55, "volume_Å3_per_atom": 13.82, "magnetic_order": "none", "formation_energy_with_spin_orbit_eV_per_atom": -0.12, "band_gap_with_spin_orbit_eV": 0.0, "states_at_fermi_level_with_spin_orbit_per_eV_per_atom": 0.59, "dimensions_of_bonding": 3, "is_polar": false, "nearest_neighbours_Å": {"Ru–Ir": 2.66, "Ir–Zn": 2.69}, "neighbours": {"Ru": "8 Ir at 2.66 Å and 4 Ru at 2.73 Å [cuboctahedron]", "Ir": "4 Ru at 2.66 Å, 4 Zn at 2.69 Å and 4 Ir at 2.73 Å [cuboctahedron]", "Zn": "8 Ir at 2.69 Å and 4 Zn at 2.73 Å [cuboctahedron]"}, "shortest_distances_of_other_pairs_Å": {"Ru–Zn": 3.7}, "lowest_mixture_of_other_formulas": [{"formula": "RuIr", "space_group": "Pmma", "share_of_atoms": 0.5, "formation_energy_eV_per_atom": -0.052, "structure_is_from": "our own calculations"}, {"formula": "IrZn", "space_group": "C2/m", "share_of_atoms": 0.5, "formation_energy_eV_per_atom": -0.24, "structure_is_from": "OQMD"}], "energy_above_that_mixture_meV_per_atom": 27}, "structure": {"cell": {"a": 2.732, "c": 7.405}, "sites": [["Ru", "1a", 0, 0, 0], ["Ir", "2h", 0.5, 0.5, 0.2467], ["Zn", "1b", 0, 0, 0.5]], "relaxed_in": "r²SCAN", "before_relaxation": {"source": "a calculated one from the Alexandria database", "space_group": "P4/mmm", "cell": {"a": 2.755, "c": 7.517}, "sites": [["Ru", "1a", 0, 0, 0], ["Ir", "2h", 0.5, 0.5, 0.2451], ["Zn", "1b", 0, 0, 0.5]]}}, "notes_on_the_results": {"notes": ["No lower state came from starting with parallel or opposed spins."]}, "run_times": {"relaxation_and_ground_state": ["The learned potential PET-MAD, first guess at the structure, which DFT may not use (4 atoms): 11 s on 4 vCPUs (AMD EPYC).", "r²SCAN single point, 11 runs: from 6 s (4 atoms, 144 k-points, spin-polarised) to 22 s (8 atoms, 400 k-points, spin-polarised, light settings) on 4 vCPUs (AMD EPYC), summing to 1.9 min.", "r²SCAN relaxation (4 atoms, 726 k-points, 6 steps): 10 s on 4 vCPUs (AMD EPYC).", "r²SCAN relaxation (4 atoms, 3,888 k-points, 5 steps): 9 s on 16 vCPUs (AMD EPYC).", "r²SCAN single point with band energies (4 atoms, 768 k-points, bands at 333 k-points): 10 s on 4 vCPUs (AMD EPYC).", "r²SCAN single point with density of states (4 atoms, 3,200 k-points): 20 s on 4 vCPUs (AMD EPYC).", "r²SCAN+SOC single point with density of states (4 atoms, 3,200 k-points): 16 s on 16 vCPUs (AMD EPYC).", "Together these used 18 vCPU-minutes."]}}